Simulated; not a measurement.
{"series": "Core levels of the products of the adsorption of chlorinating gases on bare amorphous InGaZnO₄", "what_changes": "the gas", "about": "These values are gathered from the members' own records, and the series may have further members that aren't given here. A pair of members is compared in the methods that have both. The methods disagree on it if two put it in opposite orders, each by more than any stated margin, and it's otherwise too close to tell if one is within that margin. Signs are counted likewise. A percentage is null where the mean size is within the margin. Agreement between methods doesn't show that they're right.", "quantities": [{"quantity": "Cl 2p3/2 binding energy from the clean face's vacuum level, in eV", "methods_and_checks": ["Plane-wave PAW DFT in VASP 6.6.1, as the difference of total energies with and without a core hole, corrected on a surface for the hole's periodic images. Each functional takes the same structure, which r²SCAN+rVV10 in our DFT code relaxed, mostly from a learned potential's proposal. Each element's binding energies are tied to one measured line, so the functionals' agreement on their size shows little, and it's their changes between members that test them. The runs have a frozen core, and on our test molecules r²SCAN's 2p shifts of Al, Si, P and S were on average 6 to 7% larger than all-electron PySCF's, by up to 0.6 eV, and some metals' were off by as large a share or more. A small shift whose initial- and final-state parts nearly cancel can be off by a larger one. A member with unlike atoms of an element gives the sort that its note names. Unless the quantity names an element, that atom can be of another element from one member to the next, as the one that binds comes first. Outside metals each face has its own zero, its vacuum level, so a change of binding energy between faces includes that of their potentials, and spectra wouldn't show it as it stands. Members can differ in their site and coverage, and their own records have the known errors."], "members": [{"member": "HCl", "note": "2p3/2 of Cl, bonded to 2 Zn of the surface; its sort is unchecked against measurements", "r²SCAN": 204.56, "HSE06": 204.58, "PBEsol": 204.54}, {"member": "Cl2", "note": "2p3/2 of Cl, bonded to O and Zn of the surface; its own record has a doubt; its sort is unchecked against measurements. Its energy was slow to settle, probably as electrons drifted into a level that the hole pulls down, so every functional's value may include some or all of that transfer.", "HSE06": 207.43, "PBEsol": 206.83}, {"member": "BCl3", "note": "2p3/2 of Cl, bonded to Ga of the surface; its sort is unchecked against measurements", "r²SCAN": 204.75, "HSE06": 204.79, "PBEsol": 204.68}]}, {"quantity": "shift of the named atom's line from the free molecule's, in eV", "methods_and_checks": ["Plane-wave PAW DFT in VASP 6.6.1, as the difference of total energies with and without a core hole, corrected on a surface for the hole's periodic images. Each functional takes the same structure, which r²SCAN+rVV10 in our DFT code relaxed, mostly from a learned potential's proposal. Each element's binding energies are tied to one measured line, so the functionals' agreement on their size shows little, and it's their changes between members that test them. The runs have a frozen core, and on our test molecules r²SCAN's 2p shifts of Al, Si, P and S were on average 6 to 7% larger than all-electron PySCF's, by up to 0.6 eV, and some metals' were off by as large a share or more. A small shift whose initial- and final-state parts nearly cancel can be off by a larger one. A member with unlike atoms of an element gives the sort that its note names. Unless the quantity names an element, that atom can be of another element from one member to the next, as the one that binds comes first. Outside metals each face has its own zero, its vacuum level, so a change of binding energy between faces includes that of their potentials, and spectra wouldn't show it as it stands. Members can differ in their site and coverage, and their own records have the known errors."], "members": [{"member": "HCl", "note": "2p3/2 of Cl, bonded to 2 Zn of the surface; counted from free HCl's Cl bonded to H; its sort is unchecked against measurements", "r²SCAN": -2.83, "HSE06": -2.81, "PBEsol": -2.85}, {"member": "Cl2", "note": "2p3/2 of Cl, bonded to O and Zn of the surface; counted from free Cl2's Cl bonded to Cl; its own record has a doubt; its sort is unchecked against measurements. Its energy was slow to settle, probably as electrons drifted into a level that the hole pulls down, so every functional's value may include some or all of that transfer.", "HSE06": -0.46, "PBEsol": -1.08}, {"member": "BCl3", "note": "1s of B in BCl2, bonded to 2 Cl, and to O of the surface; counted from free BCl3's B bonded to 3 Cl; its sort is unchecked against measurements", "r²SCAN": -1.05, "HSE06": -1.0, "PBEsol": -1.17}]}, {"quantity": "shift from the substrate's own line, of a surface atom that the species has changed, in eV", "methods_and_checks": ["Plane-wave PAW DFT in VASP 6.6.1, as the difference of total energies with and without a core hole, corrected on a surface for the hole's periodic images. Each functional takes the same structure, which r²SCAN+rVV10 in our DFT code relaxed, mostly from a learned potential's proposal. Each element's binding energies are tied to one measured line, so the functionals' agreement on their size shows little, and it's their changes between members that test them. The runs have a frozen core, and on our test molecules r²SCAN's 2p shifts of Al, Si, P and S were on average 6 to 7% larger than all-electron PySCF's, by up to 0.6 eV, and some metals' were off by as large a share or more. A small shift whose initial- and final-state parts nearly cancel can be off by a larger one. A member with unlike atoms of an element gives the sort that its note names. Unless the quantity names an element, that atom can be of another element from one member to the next, as the one that binds comes first. Outside metals each face has its own zero, its vacuum level, so a change of binding energy between faces includes that of their potentials, and spectra wouldn't show it as it stands. Members can differ in their site and coverage, and their own records have the known errors."], "members": [{"member": "HCl", "note": "2p3/2 of surface Zn bonded to 3 O, and to Cl of the species; its sort is unchecked against measurements", "r²SCAN": 0.34, "HSE06": 0.33, "PBEsol": 0.36}, {"member": "Cl2", "note": "2p3/2 of surface Zn bonded to 3 O, and to Cl of the species; the mean of 1 at 0.33 and 2 at 0.84 in r²SCAN; its sort is unchecked against measurements", "r²SCAN": 0.67, "HSE06": 0.67, "PBEsol": 0.69}, {"member": "BCl3", "note": "2p3/2 of surface Zn bonded to 3 O, and to Cl of the species; its sort is unchecked against measurements", "r²SCAN": 0.52, "HSE06": 0.55, "PBEsol": 0.51}], "agreement": {"margin": 0.1, "all methods": {"on_each_member's_sign": {"agree": 3, "disagree": 0}, "on_each_pair's_order": {"agree": 3, "disagree": 0}}, "HSE06 against r²SCAN": {"on_each_member's_sign": {"agree": 3, "disagree": 0}, "on_each_pair's_order": {"agree": 3, "disagree": 0}, "mean_difference": 0.00667, "mean_absolute_difference_as_percent_of_the_mean_size": 2.6, "mean_absolute_difference_in_changes_between_members_as_percent_of_their_mean_size": 12.1}, "PBEsol against r²SCAN": {"on_each_member's_sign": {"agree": 3, "disagree": 0}, "on_each_pair's_order": {"agree": 3, "disagree": 0}, "mean_difference": 0.01, "mean_absolute_difference_as_percent_of_the_mean_size": 3.3, "mean_absolute_difference_in_changes_between_members_as_percent_of_their_mean_size": 9.1}}}]}